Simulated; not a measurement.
{"formula": "La12Co5Zn", "space_group": "Immm", "property": "relaxed structure and formation energy", "method": {"name": "r²SCAN", "program": "dft", "known_error": "On magnetic metals in our tests, it missed measured formation enthalpies by 0.08 eV per atom and volumes by 2% on average. Its competing phases and elements may have used any of our builds. Put on one zero, their energies agreed within 0.13 meV per atom in nine of ten, but about one magnetic run in fifty ended in another state."}, "notes": ["A learned potential took the relaxation's first steps, and DFT finished it. No distortion of lower symmetry was looked for, except any that an order of spins or orbitals brings, so the crystal may be unstable against one.", "The hull is built from a list of measured and predicted phases of these elements, in the same method. Most of those were relaxed by a learned potential and then loosely by DFT, which in a few left the potential's cell as it was.", "In our tests the cohesive energies of 22 transition metals missed by 0.4 eV per atom on average, and a compound carries its elements' errors in proportion.", "The states at the Fermi level are averaged over about 0.1 eV.", "A label such as La1 counts that element's sites, in the structure's order.", "The formation energy is relative to double hcp La, ferromagnetic fcc Co (lower in r²SCAN than its usual form) and hcp Zn.", "Our list of phases has no other structure of this formula, so none was compared.", "r²SCAN puts the magnetic metals Cr, Fe and Co too low in energy beside many of their compounds, so one that has been made can seem unstable, most of all where that element is among its competing phases. In our tests, the formation energies of CoSb, Co₂P, Zr₂Co, HfCo₂, FeGe, FeSi and Cr₃Si lay about 0.1 to 0.2 eV per atom above measured ones, but those of Pt's alloys with Cr or Fe (CrPt₃, FePt, FePt₃ and Fe₃Pt) lay about as far below.", "r²SCAN can give a metal moments that are too large, or that the real one lacks, and can choose the wrong order."], "caution": "Some of these results are doubtful; see the notes after them.", "structure": {"cell": {"a": 9.486, "b": 10.041, "c": 10.404}, "sites": [["La", "8l", 0, 0.1908, 0.2133], ["La", "8m", 0.313, 0, 0.3323], ["La", "8n", 0.3026, 0.1712, 0], ["Co", "2a", 0, 0, 0], ["Co", "4g", 0, 0.3108, 0], ["Co", "4j", 0.5, 0, 0.1448], ["Zn", "2c", 0.5, 0.5, 0]], "relaxed_in": "r²SCAN", "before_relaxation": {"source": "a calculated one from the Alexandria database", "space_group": "Immm", "cell": {"a": 9.663, "b": 10.096, "c": 10.287}, "sites": [["La", "8l", 0, 0.1865, 0.1963], ["La", "8m", 0.3111, 0, 0.3303], ["La", "8n", 0.3089, 0.1746, 0], ["Co", "2a", 0, 0, 0], ["Co", "4g", 0, 0.354, 0], ["Co", "4j", 0.5, 0, 0.1332], ["Zn", "2c", 0.5, 0.5, 0]]}}, "values": {"formation_energy_eV_per_atom": -0.045, "energy_above_hull_meV_per_atom": 44, "cohesive_energy_eV_per_atom": 4.06, "band_gap_eV": 0.0, "states_at_fermi_level_per_eV_per_atom": 0.69, "unenhanced_sommerfeld_coefficient_mJ_per_K2_per_mol_of_atoms": 1.63, "density_g_per_cm3": 6.79, "volume_Å3_per_atom": 27.53, "magnetic_order": "antiferromagnetic", "kind_of_order_is_decided_in_this_method": false, "net_moment_μB_per_formula_unit": 0.0, "dimensions_of_bonding": 3, "is_polar": false, "nearest_neighbours_Å": {"La–Co": 2.53, "La–Zn": 3.44}, "neighbours": {"La1": "2 Co at 2.53 and 2.93 Å (69° apart), 1 Zn at 3.55 Å and 9 La at 3.61 to 3.83 Å [1 more Co at 3.44 Å]", "La2": "3 Co (1 at 2.64 and 2 at 3.13 Å), 1 Zn at 3.44 Å and 10 La at 3.49 to 3.89 Å", "La3": "4 Co (2 at 2.95, 1 at 3.19 and 1 at 3.35 Å), 10 La at 3.44 to 3.89 Å and 1 Zn at 3.80 Å", "Co1": "8 La (4 at 2.93 and 4 at 3.35 Å) and 2 Co at 3.12 Å", "Co2": "8 La (2 at 2.53, 4 at 3.13 and 2 at 3.19 Å, the nearest two 123° apart) and 1 Co at 3.12 Å", "Co3": "6 La (2 at 2.64 and 4 at 2.95 Å, the nearest two 85° apart) and 1 Co at 3.01 Å", "Zn": "12 La (4 at 3.44, 4 at 3.55 and 4 at 3.80 Å) [icosahedron]"}, "lowest_mixture_of_other_formulas": [{"formula": "La4Co", "space_group": "I4_1/amd", "share_of_atoms": 0.463, "formation_energy_eV_per_atom": -0.05, "structure_is_from": "Alexandria"}, {"formula": "LaCo", "space_group": "P6_3/mmc", "share_of_atoms": 0.37, "formation_energy_eV_per_atom": -0.07, "structure_is_from": "our own calculations"}, {"formula": "La2Zn", "space_group": "I4/mmm", "share_of_atoms": 0.167, "formation_energy_eV_per_atom": -0.242, "structure_is_by_analogy": true}], "energy_above_that_mixture_meV_per_atom": 44}, "notes_on_the_results": {"notes": ["The crystal's relaxation moved far from the starting structure.", "The magnetic order is undecided, since the lowest states are too close to rank with confidence."]}, "run_times": {"relaxation_and_ground_state": ["The learned potential PET-OMat, first guess at the structure, which DFT may not use (18 atoms): 13 s on 4 vCPUs (AMD EPYC).", "r²SCAN single point (18 atoms, 3×3×3 k-mesh, spin-polarised): 11 min on 4 vCPUs (AMD EPYC).", "r²SCAN relaxation, 2 runs (spin-polarised): 1.8 min (36 atoms, 54 k-points, 5 steps) and 2.3 min (18 atoms, 96 k-points, 9 steps) on 16 vCPUs (AMD EPYC).", "r²SCAN single point (18 atoms, 96 k-points, light settings): 30 s on 4 vCPUs (AMD EPYC).", "r²SCAN single point, 27 runs (spin-polarised): from 26 s (18 atoms, 96 k-points, light settings) to 99 s (36 atoms, 64 k-points, light settings) on 16 vCPUs (AMD EPYC), summing to 25 min.", "r²SCAN single point with band energies (36 atoms, 96 k-points, bands at 84 k-points, spin-polarised): 3.7 min on 16 vCPUs (AMD EPYC).", "Together these used 9.4 vCPU-hours."]}}